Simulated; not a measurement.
{"formula": "BaGa2Sn3", "space_group": "P6/mmm", "property": "Mössbauer parameters", "of": {"nucleus": "119Sn"}, "method": {"name": "r²SCAN", "program": "dft", "known_error": "In our tests its isomer shifts missed 27 measured ones by 0.12 mm/s on average, and its splittings were typically a quarter off, and too large for tin(II)."}, "notes": ["The parameters are for atoms at rest. Velocities are for the γ ray of 23.87 keV. The splitting has the sign of eQVzz, for the excited level's tabulated quadrupole moment Q of −132 mb (Stone, IAEA, INDC(NDS)-0833, 2021).", "The isomer shift is against CaSnO₃ or SnO₂, from the density at the nucleus by a straight line that is fitted to the measured shifts of 27 sites. How well it ranks similar crystals hasn't been tested.", "Spin–orbit coupling is left out, which can move the gradients at and beside Sn. In our tests it moved some heavy elements' by next to nothing, and Bi's in Bi₂Se₃ by over half.", "The remaining notes are on the crystal's structure and ground state.", "r²SCAN puts grey tin, the reference for Sn, about 0.1 eV per atom too far below white tin, the metal (against the real difference in Mehl et al., arXiv:2010.07168). So a metal's formation energy can be about 0.1 eV too high for each Sn atom, as our fit to measured intermetallics also finds, with a wide scatter. That changes its energy above the hull only where elemental Sn is a competing phase."], "values": {"sites": {"Sn": {"isomer_shift_mm_per_s": 2.58, "quadrupole_splitting_mm_per_s": -0.61, "Vzz_1e21_V_per_m2": 7.14, "asymmetry": 0.46, "Vzz_axis": "at right angles to c"}}}, "structure": {"cell": {"a": 6.483, "c": 4.664}, "sites": [["Ba", "1a", 0, 0, 0], ["Ga", "2c", "1/3", "2/3", 0], ["Sn", "3g", 0.5, 0, 0.5]], "relaxed_in": "r²SCAN", "starting_structure": "a calculated one from the Alexandria database"}, "ground_state": {"method": "r²SCAN", "program": "dft", "energy_above_hull_meV_per_atom": 193, "magnetic_order": "none"}, "notes_on_the_results": {"notes": ["By Löwdin's projections, Sn's valence shell holds 1.50 s and 2.44 p electrons, of which the p orbital along the axis of Vzz holds 0.72 electrons, and the two across it 0.86 each on average. These counts move charge from anions to cations, so they compare only between sites with like neighbours, and to about 0.03 electron. In our tests an imbalance of under 0.2 electron followed the gradient poorly. In a few test crystals an s electron was worth about +3.6 mm/s of shift, and a p electron −0.4."]}, "run_times": {"this_property": ["r²SCAN single point with electric field gradients (6 atoms, 3,042 k-points): 19 s on 16 vCPUs (Intel Xeon).", "r²SCAN single point with electric field gradients (6 atoms, 1,400 k-points): 20 s on 4 vCPUs (Intel Xeon).", "r²SCAN single point (6 atoms, 704 k-points): 10 s on 4 vCPUs (Intel Xeon).", "Together these used 7.1 vCPU-minutes."]}}